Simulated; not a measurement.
{"series": "Core levels after adsorption of GaEt3 on amorphous SiO₂", "what_changes": "how the surface is ended", "about": "These values are gathered from the members' own records, and the series may have further members that aren't given here. A pair of members is compared in the methods that have both. The methods disagree on it if two put it in opposite orders, each by more than any stated margin, and it's otherwise too close to tell if one is within that margin. Signs are counted likewise. A percentage is null where the mean size is within the margin. Agreement between methods doesn't show that they're right.", "quantities": [{"quantity": "Ga 2p3/2 binding energy from the clean face's vacuum level, in eV", "methods_and_checks": ["Plane-wave PAW DFT in VASP 6.6.1, as the difference of total energies with and without a core hole, corrected on a surface for the hole's periodic images. Each functional takes the same structure, which r²SCAN+rVV10 in our DFT code relaxed, mostly from a learned potential's proposal. Each element's binding energies are tied to one measured line, so the functionals' agreement on their size shows little, and it's their changes between members that test them. The runs have a frozen core, and on our test molecules r²SCAN's 2p shifts of Al, Si, P and S were on average 6 to 7% larger than all-electron PySCF's, by up to 0.6 eV, and some metals' were off by as large a share or more. A small shift whose initial- and final-state parts nearly cancel can be off by a larger one. A member with unlike atoms of an element gives the sort that its note names. Unless the quantity names an element, that atom can be of another element from one member to the next, as the one that binds comes first. Outside metals each face has its own zero, its vacuum level, so a change of binding energy between faces includes that of their potentials, and spectra wouldn't show it as it stands. Members can differ in their site and coverage, and their own records have the known errors."], "members": [{"member": "amorphous SiO₂ with 4.1 Si–CH₃ per nm²", "note": "2p3/2 of Ga in GaEt3 (which has no bond to the surface), bonded to 3 C; its sort is unchecked against measurements", "r²SCAN": 1121.25, "HSE06": 1121.25, "PBEsol": 1121.11}, {"member": "amorphous SiO₂ with 4.1 OH per nm²", "note": "2p3/2 of Ga in GaEt3 (which has no bond to the surface), bonded to 3 C; its sort is unchecked against measurements", "r²SCAN": 1121.33, "HSE06": 1121.32, "PBEsol": 1121.18}], "agreement": {"margin": 0.1, "all methods": {"on_each_member's_sign": {"agree": 2, "disagree": 0}, "on_each_pair's_order": {"agree": 0, "disagree": 0, "too_close_to_tell": 1}}, "HSE06 against r²SCAN": {"on_each_member's_sign": {"agree": 2, "disagree": 0}, "on_each_pair's_order": {"agree": 0, "disagree": 0, "too_close_to_tell": 1}, "mean_difference": -0.005, "mean_absolute_difference_as_percent_of_the_mean_size": 0.0, "mean_absolute_difference_in_changes_between_members_as_percent_of_their_mean_size": null}, "PBEsol against r²SCAN": {"on_each_member's_sign": {"agree": 2, "disagree": 0}, "on_each_pair's_order": {"agree": 0, "disagree": 0, "too_close_to_tell": 1}, "mean_difference": -0.145, "mean_absolute_difference_as_percent_of_the_mean_size": 0.0, "mean_absolute_difference_in_changes_between_members_as_percent_of_their_mean_size": null}}}, {"quantity": "shift from free GaEt3's Ga bonded to 3 C, in eV", "methods_and_checks": ["Plane-wave PAW DFT in VASP 6.6.1, as the difference of total energies with and without a core hole, corrected on a surface for the hole's periodic images. Each functional takes the same structure, which r²SCAN+rVV10 in our DFT code relaxed, mostly from a learned potential's proposal. Each element's binding energies are tied to one measured line, so the functionals' agreement on their size shows little, and it's their changes between members that test them. The runs have a frozen core, and on our test molecules r²SCAN's 2p shifts of Al, Si, P and S were on average 6 to 7% larger than all-electron PySCF's, by up to 0.6 eV, and some metals' were off by as large a share or more. A small shift whose initial- and final-state parts nearly cancel can be off by a larger one. A member with unlike atoms of an element gives the sort that its note names. Unless the quantity names an element, that atom can be of another element from one member to the next, as the one that binds comes first. Outside metals each face has its own zero, its vacuum level, so a change of binding energy between faces includes that of their potentials, and spectra wouldn't show it as it stands. Members can differ in their site and coverage, and their own records have the known errors."], "members": [{"member": "amorphous SiO₂ with 4.1 Si–CH₃ per nm²", "note": "2p3/2 of Ga in GaEt3 (which has no bond to the surface), bonded to 3 C; counted from free GaEt3's Ga bonded to 3 C; its sort is unchecked against measurements", "r²SCAN": -1.51, "HSE06": -1.52, "PBEsol": -1.55}, {"member": "amorphous SiO₂ with 4.1 OH per nm²", "note": "2p3/2 of Ga in GaEt3 (which has no bond to the surface), bonded to 3 C; counted from free GaEt3's Ga bonded to 3 C; its sort is unchecked against measurements", "r²SCAN": -1.44, "HSE06": -1.45, "PBEsol": -1.48}], "agreement": {"margin": 0.1, "all methods": {"on_each_member's_sign": {"agree": 2, "disagree": 0}, "on_each_pair's_order": {"agree": 0, "disagree": 0, "too_close_to_tell": 1}}, "HSE06 against r²SCAN": {"on_each_member's_sign": {"agree": 2, "disagree": 0}, "on_each_pair's_order": {"agree": 0, "disagree": 0, "too_close_to_tell": 1}, "mean_difference": -0.01, "mean_absolute_difference_as_percent_of_the_mean_size": 0.7, "mean_absolute_difference_in_changes_between_members_as_percent_of_their_mean_size": null}, "PBEsol against r²SCAN": {"on_each_member's_sign": {"agree": 2, "disagree": 0}, "on_each_pair's_order": {"agree": 0, "disagree": 0, "too_close_to_tell": 1}, "mean_difference": -0.04, "mean_absolute_difference_as_percent_of_the_mean_size": 2.7, "mean_absolute_difference_in_changes_between_members_as_percent_of_their_mean_size": null}}}, {"quantity": "C 1s binding energy from the clean face's vacuum level, in eV", "methods_and_checks": ["Plane-wave PAW DFT in VASP 6.6.1, as the difference of total energies with and without a core hole, corrected on a surface for the hole's periodic images. Each functional takes the same structure, which r²SCAN+rVV10 in our DFT code relaxed, mostly from a learned potential's proposal. Each element's binding energies are tied to one measured line, so the functionals' agreement on their size shows little, and it's their changes between members that test them. The runs have a frozen core, and on our test molecules r²SCAN's 2p shifts of Al, Si, P and S were on average 6 to 7% larger than all-electron PySCF's, by up to 0.6 eV, and some metals' were off by as large a share or more. A small shift whose initial- and final-state parts nearly cancel can be off by a larger one. A member with unlike atoms of an element gives the sort that its note names. Unless the quantity names an element, that atom can be of another element from one member to the next, as the one that binds comes first. Outside metals each face has its own zero, its vacuum level, so a change of binding energy between faces includes that of their potentials, and spectra wouldn't show it as it stands. Members can differ in their site and coverage, and their own records have the known errors."], "members": [{"member": "amorphous SiO₂ with 4.1 Si–CH₃ per nm²", "note": "1s of C in GaEt3 (which has no bond to the surface), bonded to 2 H, C and Ga; its sort is unchecked against measurements", "r²SCAN": 288.12, "HSE06": 288.14, "PBEsol": 288.21}, {"member": "amorphous SiO₂ with 4.1 OH per nm²", "note": "1s of C in GaEt3 (which has no bond to the surface), bonded to 2 H, C and Ga; its sort is unchecked against measurements", "r²SCAN": 288.19, "HSE06": 288.21, "PBEsol": 288.28}], "agreement": {"margin": 0.1, "all methods": {"on_each_member's_sign": {"agree": 2, "disagree": 0}, "on_each_pair's_order": {"agree": 0, "disagree": 0, "too_close_to_tell": 1}}, "HSE06 against r²SCAN": {"on_each_member's_sign": {"agree": 2, "disagree": 0}, "on_each_pair's_order": {"agree": 0, "disagree": 0, "too_close_to_tell": 1}, "mean_difference": 0.02, "mean_absolute_difference_as_percent_of_the_mean_size": 0.0, "mean_absolute_difference_in_changes_between_members_as_percent_of_their_mean_size": null}, "PBEsol against r²SCAN": {"on_each_member's_sign": {"agree": 2, "disagree": 0}, "on_each_pair's_order": {"agree": 0, "disagree": 0, "too_close_to_tell": 1}, "mean_difference": 0.09, "mean_absolute_difference_as_percent_of_the_mean_size": 0.0, "mean_absolute_difference_in_changes_between_members_as_percent_of_their_mean_size": null}}}, {"quantity": "shift from free GaEt3's C bonded to 2 H, C and Ga, in eV", "methods_and_checks": ["Plane-wave PAW DFT in VASP 6.6.1, as the difference of total energies with and without a core hole, corrected on a surface for the hole's periodic images. Each functional takes the same structure, which r²SCAN+rVV10 in our DFT code relaxed, mostly from a learned potential's proposal. Each element's binding energies are tied to one measured line, so the functionals' agreement on their size shows little, and it's their changes between members that test them. The runs have a frozen core, and on our test molecules r²SCAN's 2p shifts of Al, Si, P and S were on average 6 to 7% larger than all-electron PySCF's, by up to 0.6 eV, and some metals' were off by as large a share or more. A small shift whose initial- and final-state parts nearly cancel can be off by a larger one. A member with unlike atoms of an element gives the sort that its note names. Unless the quantity names an element, that atom can be of another element from one member to the next, as the one that binds comes first. Outside metals each face has its own zero, its vacuum level, so a change of binding energy between faces includes that of their potentials, and spectra wouldn't show it as it stands. Members can differ in their site and coverage, and their own records have the known errors."], "members": [{"member": "amorphous SiO₂ with 4.1 Si–CH₃ per nm²", "note": "1s of C in GaEt3 (which has no bond to the surface), bonded to 2 H, C and Ga; counted from free GaEt3's C bonded to 2 H, C and Ga; its sort is unchecked against measurements", "r²SCAN": -1.37, "HSE06": -1.37, "PBEsol": -1.4}, {"member": "amorphous SiO₂ with 4.1 OH per nm²", "note": "1s of C in GaEt3 (which has no bond to the surface), bonded to 2 H, C and Ga; counted from free GaEt3's C bonded to 2 H, C and Ga; its sort is unchecked against measurements", "r²SCAN": -1.29, "HSE06": -1.31, "PBEsol": -1.33}], "agreement": {"margin": 0.1, "all methods": {"on_each_member's_sign": {"agree": 2, "disagree": 0}, "on_each_pair's_order": {"agree": 0, "disagree": 0, "too_close_to_tell": 1}}, "HSE06 against r²SCAN": {"on_each_member's_sign": {"agree": 2, "disagree": 0}, "on_each_pair's_order": {"agree": 0, "disagree": 0, "too_close_to_tell": 1}, "mean_difference": -0.01, "mean_absolute_difference_as_percent_of_the_mean_size": 0.8, "mean_absolute_difference_in_changes_between_members_as_percent_of_their_mean_size": null}, "PBEsol against r²SCAN": {"on_each_member's_sign": {"agree": 2, "disagree": 0}, "on_each_pair's_order": {"agree": 0, "disagree": 0, "too_close_to_tell": 1}, "mean_difference": -0.035, "mean_absolute_difference_as_percent_of_the_mean_size": 2.6, "mean_absolute_difference_in_changes_between_members_as_percent_of_their_mean_size": null}}}, {"quantity": "shift from free GaEt3's C bonded to 3 H and C, in eV", "methods_and_checks": ["Plane-wave PAW DFT in VASP 6.6.1, as the difference of total energies with and without a core hole, corrected on a surface for the hole's periodic images. Each functional takes the same structure, which r²SCAN+rVV10 in our DFT code relaxed, mostly from a learned potential's proposal. Each element's binding energies are tied to one measured line, so the functionals' agreement on their size shows little, and it's their changes between members that test them. The runs have a frozen core, and on our test molecules r²SCAN's 2p shifts of Al, Si, P and S were on average 6 to 7% larger than all-electron PySCF's, by up to 0.6 eV, and some metals' were off by as large a share or more. A small shift whose initial- and final-state parts nearly cancel can be off by a larger one. A member with unlike atoms of an element gives the sort that its note names. Unless the quantity names an element, that atom can be of another element from one member to the next, as the one that binds comes first. Outside metals each face has its own zero, its vacuum level, so a change of binding energy between faces includes that of their potentials, and spectra wouldn't show it as it stands. Members can differ in their site and coverage, and their own records have the known errors."], "members": [{"member": "amorphous SiO₂ with 4.1 Si–CH₃ per nm²", "note": "1s of C in GaEt3 (which has no bond to the surface), bonded to 3 H and C; counted from free GaEt3's C bonded to 3 H and C; its sort is unchecked against measurements", "r²SCAN": -1.18, "HSE06": -1.19, "PBEsol": -1.22}, {"member": "amorphous SiO₂ with 4.1 OH per nm²", "note": "1s of C in GaEt3 (which has no bond to the surface), bonded to 3 H and C; the mean of 2 at -1.04 and 1 at -0.44 in r²SCAN; counted from free GaEt3's C bonded to 3 H and C; its sort is unchecked against measurements", "r²SCAN": -0.84, "HSE06": -0.84, "PBEsol": -0.88}], "agreement": {"margin": 0.1, "all methods": {"on_each_member's_sign": {"agree": 2, "disagree": 0}, "on_each_pair's_order": {"agree": 1, "disagree": 0}}, "HSE06 against r²SCAN": {"on_each_member's_sign": {"agree": 2, "disagree": 0}, "on_each_pair's_order": {"agree": 1, "disagree": 0}, "mean_difference": -0.005, "mean_absolute_difference_as_percent_of_the_mean_size": 0.5, "mean_absolute_difference_in_changes_between_members_as_percent_of_their_mean_size": 2.9}, "PBEsol against r²SCAN": {"on_each_member's_sign": {"agree": 2, "disagree": 0}, "on_each_pair's_order": {"agree": 1, "disagree": 0}, "mean_difference": -0.04, "mean_absolute_difference_as_percent_of_the_mean_size": 4.0, "mean_absolute_difference_in_changes_between_members_as_percent_of_their_mean_size": 0.0}}}]}